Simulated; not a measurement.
{"formula": "TiCoIrPt", "space_group": "Pmmm", "property": "magnetocrystalline anisotropy and orbital moments", "method": {"name": "r²SCAN with spin–orbit coupling, in the projected form, by second variation, summed by tetrahedra", "program": "dft", "known_error": "On 20 ferromagnetic metals in our tests, given their measured structures and orders, it had the measured easy direction for 16 and the anisotropy constant within a factor of two for 10, but another order can reverse its sign. r²SCAN has no unique form for spins that can tilt. On 60 random magnets with small cells, in the DFT code but with smearing, older PAW data and coarser k-meshes, the spin–orbit part in its multicollinear form, which we trust less, differed from the projected form's by a median of 21%, and had the other sign for 6. In the projected form, second variation came within 10% of self-consistent runs for 56 of the 58 of those that had both."}, "notes": ["With so heavy an element, second variation can be a third off a self-consistent result.", "The anisotropy is for 0 K, and includes the dipolar energy. We haven't tested the orbital moments against measurements.", "The remaining notes are on the crystal's structure and ground state.", "r²SCAN can give a metal moments that are too large, or that the real one lacks, and can choose the wrong order."], "values": {"anisotropy_constant_MJ_per_m3": 6.43, "anisotropy_energy_meV_per_magnetic_atom": 2.2, "easy_axis": "a", "hard_axis": "b", "direction_is_clear_of_the_k_point_error": true, "orbital_moments_μB": {"spins along a": {"Co": 0.07}, "spins along c": {"Co": 0.036}}}, "structure": {"cell": {"a": 3.671, "b": 3.872, "c": 3.886}, "sites": [["Ti", "1a", 0, 0, 0], ["Co", "1g", 0, 0.5, 0.5], ["Ir", "1f", 0.5, 0.5, 0], ["Pt", "1d", 0.5, 0, 0.5]], "relaxed_in": "r²SCAN", "starting_structure": "a calculated one from the Alexandria database"}, "ground_state": {"method": "r²SCAN", "program": "dft", "energy_above_hull_meV_per_atom": 0, "magnetic_order": "antiferromagnetic"}, "notes_on_the_results": {"notes": ["In the calculated order, spins are parallel out to 3.67 Å, and opposed in all of the Co–Co pairs at 3.88 Å and in all at 5.34 Å. The real crystal's pattern can be another.", "Spin–orbit coupling is added to the collinear state by second variation. In r²SCAN the spin moments within atomic spheres are Co ±1.75 μB.", "The easiest direction is a. Spins along c cost 2.22 meV per magnetic atom more, and along b, the hardest, 2.31. The barrier between the first two is K = 6.43 MJ/m³, to within about 0.11 from the k-points and how they are summed.", "In meV per magnetic atom, the energy along c less that along a is made of +2.20 from spin–orbit coupling in second variation with smearing, +0.01 from removing the smearing and +0.01 from the dipolar fields between the atoms (without a sample's shape). Half the change in each element's spin–orbit energy is Ti −0.09, Co +0.29, Ir +0.39, Pt +1.36. That splits what two elements cause together equally between them, and would add up to the first part if second order were exact.", "Orbital moments are means over a site's atoms, projected on orthogonalised (Löwdin) atomic orbitals, in second variation, and positive where parallel to the atom's spin.", "The dipolar part is summed over the spin density of the run without spin–orbit coupling. It leaves out each atom's field on itself, taking an atom to be all the points that lie nearest to it.", "In its projected form, r²SCAN sees the spin density only along the direction that is being tested, so a tilt of the spins away from that direction has no exchange field.", "The finest k-mesh has 3,456 points. The directions' energies are summed on it by tetrahedra, which have no smearing but converge more slowly with the k-mesh. The density, the spin and orbital moments and the elements' shares have a Gaussian smearing of 0.1 eV. The PAW data and the cutoff, of 627 eV, are the defaults of the DFT code."]}, "run_times": {"this_property": ["r²SCAN single point (8 atoms, 432 k-points, spin-polarised): 89 s on 4 vCPUs (Intel Xeon).", "NumPy and SciPy, dipolar sum over the spin density: 8 s on 4 vCPUs (Intel Xeon).", "r²SCAN single point with force-theorem magnetic anisotropy, continued from the converged state (8 atoms, 432 k-points, 3,456-point k-mesh for the non-self-consistent bands, spin-polarised): 12 min on 4 vCPUs (Intel Xeon).", "Together these used 53 vCPU-minutes."]}}